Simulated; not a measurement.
{"formula": "Sc14HfIn", "space_group": "P4/mmm", "property": "relaxed structure and formation energy", "method": {"name": "r²SCAN", "program": "dft", "known_error": "On alloys and other crystals with few anions or none in our tests, it missed measured formation enthalpies by 0.05 eV per atom and volumes by 1.5% on average. Its competing phases and elements may have used any of our builds. Put on one zero, their energies agreed within 0.13 meV per atom in nine of ten, but about one magnetic run in fifty ended in another state."}, "notes": ["A learned potential took the relaxation's first steps, and DFT finished it. No distortion of lower symmetry was looked for, except any that an order of spins or orbitals brings, so the crystal may be unstable against one.", "The values with spin–orbit coupling rest on a further run, with no atom moved and the spins started along c. All the others leave it out.", "The hull is built from a list of measured and predicted phases of these elements, in the same method. Most of those were relaxed by a learned potential and then loosely by DFT, which in a few left the potential's cell as it was.", "In our tests the cohesive energies of 22 transition metals missed by 0.4 eV per atom on average, and a compound carries its elements' errors in proportion.", "The states at the Fermi level are averaged over about 0.1 eV.", "A label such as Sc1 counts that element's sites, in the structure's order.", "The formation energy is relative to hcp Sc (ferromagnetic in r²SCAN, unlike the real metal; the moments lower that metal by about 40 meV per Sc atom), hcp Hf and tetragonal In.", "Our list of phases has no other structure of this formula, so none was compared.", "r²SCAN can give a metal moments that are too large, or that the real one lacks, and can choose the wrong order."], "structure": {"cell": {"a": 6.499, "c": 9.269}, "sites": [["Sc", "1a", 0, 0, 0], ["Sc", "1c", 0.5, 0.5, 0], ["Sc", "2e", 0, 0.5, 0.5], ["Sc", "2f", 0, 0.5, 0], ["Sc", "8r", 0.2451, 0.2451, 0.2557], ["Hf", "1b", 0, 0, 0.5], ["In", "1d", 0.5, 0.5, 0.5]], "relaxed_in": "r²SCAN", "before_relaxation": {"source": "a calculated one from the Alexandria database", "space_group": "P4/mmm", "cell": {"a": 6.484, "c": 9.156}, "sites": [["Sc", "1a", 0, 0, 0], ["Sc", "1c", 0.5, 0.5, 0], ["Sc", "2e", 0, 0.5, 0.5], ["Sc", "2f", 0, 0.5, 0], ["Sc", "8r", 0.2458, 0.2458, 0.2545], ["Hf", "1b", 0, 0, 0.5], ["In", "1d", 0.5, 0.5, 0.5]]}}, "values": {"formation_energy_eV_per_atom": -0.003, "energy_above_hull_meV_per_atom": 92, "cohesive_energy_eV_per_atom": 4.08, "band_gap_eV": 0.0, "states_at_fermi_level_per_eV_per_atom": 1.26, "unenhanced_sommerfeld_coefficient_mJ_per_K2_per_mol_of_atoms": 2.96, "density_g_per_cm3": 3.91, "volume_Å3_per_atom": 24.47, "magnetic_order": "antiferromagnetic", "kind_of_order_is_decided_in_this_method": true, "net_moment_μB_per_formula_unit": 0.0, "formation_energy_with_spin_orbit_eV_per_atom": -0.005, "band_gap_with_spin_orbit_eV": 0.0, "states_at_fermi_level_with_spin_orbit_per_eV_per_atom": 1.24, "dimensions_of_bonding": 3, "is_polar": false, "nearest_neighbours_Å": {"Sc–Hf": 3.19, "Sc–Sc": 3.19, "Sc–In": 3.25}, "neighbours": {"Sc1 and Sc4": "12 Sc at 3.25 to 3.30 Å [cuboctahedron]", "Sc2": "12 Sc (4 at 3.25 and 8 at 3.33 Å) [cuboctahedron]", "Sc3": "8 Sc at 3.23 Å, 2 Hf at 3.25 Å and 2 In at 3.25 Å [cuboctahedron]", "Sc5": "10 Sc at 3.19 to 3.33 Å, 1 Hf at 3.19 Å and 1 In at 3.26 Å [cuboctahedron]", "Hf": "12 Sc (8 at 3.19 and 4 at 3.25 Å) [cuboctahedron]", "In": "12 Sc (4 at 3.25 and 8 at 3.26 Å) [cuboctahedron]"}, "lowest_mixture_of_other_formulas": [{"formula": "Sc", "share_of_atoms": 0.675}, {"formula": "Sc3In", "space_group": "P6_3/mmc", "share_of_atoms": 0.25, "formation_energy_eV_per_atom": -0.382, "structure_is_from": "the Materials Project"}, {"formula": "ScHf5", "space_group": "P-62m", "share_of_atoms": 0.075, "formation_energy_eV_per_atom": -0.006, "structure_is_from": "the Materials Project"}], "energy_above_that_mixture_meV_per_atom": 92}, "run_times": {"relaxation_and_ground_state": ["The learned potential PET-MAD, first guess at the structure, which DFT may not use (16 atoms): 10 s on 4 vCPUs (Intel Xeon).", "r²SCAN single point, 4 runs (16 atoms): from 13 s (108 k-points, light settings) to 48 s (108 k-points, spin-polarised, light settings) on 4 vCPUs (AMD EPYC), summing to 2.0 min.", "r²SCAN single point, 9 runs (spin-polarised): from 21 s (16 atoms, 150 k-points, light settings) to 90 s (32 atoms, 250 k-points) on 16 vCPUs, summing to 7.0 min.", "r²SCAN relaxation, 2 runs (spin-polarised, 5 steps): 50 s (16 atoms, 96 k-points) and 82 s (32 atoms, 54 k-points) on 16 vCPUs.", "r²SCAN single point with band energies (32 atoms, 250 k-points, bands at 54 k-points, spin-polarised): 2.2 min on 16 vCPUs (AMD EPYC).", "r²SCAN single point with density of states (32 atoms, 32 k-points, 256-point k-mesh for the density of states, spin-polarised): 60 s on 16 vCPUs (AMD EPYC).", "r²SCAN+SOC single point with density of states (32 atoms, 32 k-points, 256-point k-mesh for the density of states): 5.4 min on 16 vCPUs (AMD EPYC).", "Together these used 4.9 vCPU-hours."]}}